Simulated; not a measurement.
{"formula": "TeO2", "space_group": "P4_12_12", "property": "relaxed structure and ground state", "method": {"name": "LDA", "program": "dft", "in_general": "The crystal is relaxed with density functional theory in a plane-wave PAW code, using LDA, the local density approximation, with spin. DFT starts from a learned potential's guess (PET-MAD or PET-OMat) where that lies near the starting structure, and from the starting structure too where the guess goes far. A few collinear magnetic orders are tried wherever a moment survives, and the relaxation keeps the starting symmetry unless such an order lowers it. All this is at 0 K, for perfectly ordered crystals, without zero-point energy, spin–orbit coupling, a Hubbard U or long-range dispersion forces.", "caveats": ["Its PAW files were made for PBE, and in tests two programs' LDA formation energies typically differed by 0.01 eV per atom, and by 0.02 in oxides."]}, "values": {"volume_Å3_per_atom": 13.82, "density_g_per_cm3": 6.39, "formation_energy_eV_per_atom": -1.292, "band_gap_eV": 2.92, "least_direct_gap_eV": 3.04, "magnetic_order": "none"}, "structure": {"cell": {"a": 4.743, "c": 7.374}, "sites": [["Te", "4a", 0.013, 0.013, 0], ["O", "8b", 0.1396, 0.2483, 0.1935]], "relaxed_in": "LDA", "starting_structure": "a measured one from the Crystallography Open Database", "before_relaxation": {"space_group": "P4_12_12", "cell": {"a": 4.808, "c": 7.612}, "sites": [["Te", "4a", 0.0268, 0.0268, 0], ["O", "8b", 0.1386, 0.2576, 0.1862]]}}, "measured": ["Measured at an unlisted temperature: a = 4.808 Å and c = 7.612 Å (Journal of Physics C 21, 4611, 1988; COD 1530871). The relaxed volume is 5.7% smaller. In the measured cell, the relaxed fractional coordinates put every atom within 0.10 Å of its measured place."], "notes_on_the_results": {"notes": ["Relaxed TeO₂: space group P4_12_12, 12 atoms in the primitive cell, 13.82 Å³ per atom, 6.39 g/cm³", "Neighbours: Te has 4 O (2 at 1.91 and 2 at 2.11 Å). O has 2 Te at 1.91 and 2.11 Å (138° apart).", "Formation energy: −1.292 eV per atom, from trigonal Te (space group P3_121) and O₂ molecules.", "Magnetism: no moments survive from a start with parallel spins.", "Band gap (LDA): 2.92 eV, indirect, from a point near k = (0.39, 0.02, 0.2) to a point near k = (0.27, 0.27, 0.02). The least direct gap is 3.04 eV, at a point near k = (0.3, 0.23, 0). Here k is in the reciprocal axes of the conventional cell."]}, "run_times": {"this_calculation": ["LDA single point, 2 runs (12 atoms): 7 s (75 k-points, spin-polarised) and 8 s (216 k-points) on 4 vCPUs.", "LDA relaxation (12 atoms, 75 k-points, 8 steps): 34 s on 4 vCPUs (Intel Xeon).", "LDA single point with band energies, 4 runs (12 atoms, 75 k-points): from 8 s (bands at 44 k-points) to 10 s (bands at 27 k-points) on 4 vCPUs, summing to 34 s.", "Together these used 5.5 vCPU-minutes."]}}